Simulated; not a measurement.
{"formula": "SrMnGe", "space_group": "P4/nmm", "property": "Bader charges", "method": {"name": "r²SCAN, with Bader's analysis of the density", "program": "our DFT code", "known_error": "In our tests on over 100 crystals, our DFT code's and VASP's mean charges of an element differed by 0.01 e in the median, and by about 0.3 e at most, in perchlorates, where our DFT code's match a calculation with all the electrons."}, "notes": ["A Bader charge is not an oxidation state: in a salt it's usually smaller, and in an alloy it also counts how the atoms share the space.", "Our own script averages the atoms' charges, and gives any maximum of the density on a bond between two like atoms of a non-metal or metalloid to those atoms.", "The remaining notes are on the crystal's structure and ground state.", "r²SCAN can choose the wrong magnetic order, or give one to a crystal that really has none."], "caution": "The crystal's structure or ground state is in some doubt; see the notes after the results.", "values": {"mean_charges_e": {"Sr": 1.31, "Mn": 0.46, "Ge": -1.77}, "mean_basin_volumes_Å3": {"Sr": 21.3, "Mn": 15.9, "Ge": 35.1}}, "structure": {"origin_choice": 2, "cell": {"a": 4.398, "c": 7.476}, "sites": [["Sr", "2c", 0.25, 0.25, 0.3294], ["Mn", "2a", 0.75, 0.25, 0], ["Ge", "2c", 0.25, 0.25, 0.7983]], "relaxed_in": "r²SCAN", "starting_structure": "a calculated one from the Materials Project"}, "ground_state": {"method": "r²SCAN", "program": "our DFT code", "energy_above_hull_meV_per_atom": 0, "magnetic_order": "antiferromagnetic"}, "notes_on_the_results": {"notes": ["The remaining notes are on the crystal's structure and ground state.", "Calculated moments can open a gap as narrow as this crystal's in one that is really a metal, as r²SCAN's do in TaSe₂, though a real gap may also be wider."]}, "run_times": {"this_property": ["Our DFT code, r²SCAN single point with Bader charges (12 atoms, 144 k-points, spin-polarised): 23 s on 4 vCPUs (AMD EPYC)."]}}